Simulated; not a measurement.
{"formula": "AgAu2Zn", "space_group": "Imm2", "property": "relaxed structure and formation energy", "method": {"name": "r²SCAN", "program": "dft", "known_error": "On alloys and other crystals with few anions or none in our tests, it missed measured formation enthalpies by 0.05 eV per atom and volumes by 1.5% on average. Its competing phases and elements may have used any of our builds. Put on one zero, their energies agreed within 0.13 meV per atom in nine of ten, but about one magnetic run in fifty ended in another state."}, "notes": ["The values with spin–orbit coupling rest on a further run, with no atom moved. All the others leave it out.", "The hull is built from a list of measured and predicted phases of these elements, in the same method. Most of those were relaxed by a learned potential and then loosely by DFT, which in a few left the potential's cell as it was.", "In our tests the cohesive energies of 22 transition metals missed by 0.4 eV per atom on average, and a compound carries its elements' errors in proportion.", "The states at the Fermi level are averaged over about 0.1 eV.", "A label such as Au1 counts that element's sites, in the structure's order.", "The formation energy is relative to fcc Ag, fcc Au and hcp Zn."], "structure": {"cell": {"a": 3.831, "b": 4.154, "c": 8.35}, "sites": [["Ag", "2a", 0, 0, 0], ["Au", "2a", 0, 0, 0.48], ["Au", "2b", 0, 0.5, 0.2392], ["Zn", "2b", 0, 0.5, 0.7441]], "relaxed_in": "r²SCAN", "before_relaxation": {"source": "a calculated one from the Alexandria database", "space_group": "Imm2", "cell": {"a": 3.608, "b": 4.305, "c": 8.855}, "sites": [["Ag", "2a", 0, 0, 0], ["Au", "2a", 0, 0, 0.4649], ["Au", "2b", 0, 0.5, 0.2308], ["Zn", "2b", 0, 0.5, 0.7382]]}}, "values": {"formation_energy_eV_per_atom": -0.127, "energy_above_hull_meV_per_atom": 35, "cohesive_energy_eV_per_atom": 2.92, "band_gap_eV": 0.0, "states_at_fermi_level_per_eV_per_atom": 0.28, "unenhanced_sommerfeld_coefficient_mJ_per_K2_per_mol_of_atoms": 0.65, "density_g_per_cm3": 14.17, "volume_Å3_per_atom": 16.61, "magnetic_order": "none", "formation_energy_with_spin_orbit_eV_per_atom": -0.13, "band_gap_with_spin_orbit_eV": 0.0, "states_at_fermi_level_with_spin_orbit_per_eV_per_atom": 0.29, "dimensions_of_bonding": 3, "is_polar": true, "nearest_neighbours_Å": {"Au–Zn": 2.75, "Ag–Zn": 2.8}, "neighbours": {"Ag": "4 Zn (2 at 2.80 and 2 at 2.98 Å) and 8 Au (4 at 2.83, 2 at 2.88 and 2 at 2.90 Å) [cuboctahedron]", "Au1": "4 Zn (2 at 2.75 and 2 at 3.03 Å), 4 Ag at 2.83 Å and 4 Au at 2.89 Å [cuboctahedron]", "Au2": "4 Zn at 2.83 Å, 4 Ag (2 at 2.88 and 2 at 2.90 Å) and 4 Au at 2.89 Å [cuboctahedron]", "Zn": "8 Au (2 at 2.75, 4 at 2.83 and 2 at 3.03 Å) and 4 Ag (2 at 2.80 and 2 at 2.98 Å) [cuboctahedron]"}, "shortest_distances_of_other_pairs_Å": {"Ag–Ag": 3.83, "Zn–Zn": 3.83}, "lowest_mixture_of_other_formulas": [{"formula": "Ag4Au5Zn", "space_group": "P4/mmm", "share_of_atoms": 0.625, "formation_energy_eV_per_atom": -0.11, "structure_is_from": "Alexandria"}, {"formula": "AuZn", "space_group": "P2_13", "share_of_atoms": 0.375, "formation_energy_eV_per_atom": -0.232, "structure_is_by_analogy": true}], "energy_above_that_mixture_meV_per_atom": 29}, "notes_on_the_results": {"notes": ["DFT reaches this structure both by itself and after a learned potential has taken the relaxation's first steps. No distortion of lower symmetry was looked for, except any that an order of spins or orbitals brings, so the crystal may be unstable against one.", "The crystal lies 35 meV per atom above another structure of this formula, one built by analogy with a form of CuAgAu₂, in space group P4/mmm. That structure has a formation energy of −0.162 eV per atom and 16.5 Å³ per atom, and is listed with 4 atoms in its primitive cell. On its own mesh of k-points, that structure's gap is zero in r²SCAN.", "The AuZn in the mixture lies 10 meV per atom below a measured form, which is in space group Pm-3m (COD 1510322).", "No lower state came from starting with parallel spins."]}, "run_times": {"relaxation_and_ground_state": ["The learned potential PET-MAD, first guess at the structure, which DFT may not use (4 atoms): 12 s on 4 vCPUs (Intel Xeon).", "r²SCAN single point, 5 runs (4 atoms): from 8 s (480 k-points, light settings) to 14 s (480 k-points, spin-polarised, light settings) on 4 vCPUs (Intel Xeon), summing to 55 s.", "r²SCAN relaxation, 5 runs (4 atoms): from 15 s (240 k-points, 5 steps) to 31 s (600 k-points, 7 steps) on 4 vCPUs (Intel Xeon), summing to 2.0 min.", "r²SCAN relaxation (4 atoms, 3,072 k-points, 11 steps): 46 s on 16 vCPUs (Intel Xeon).", "r²SCAN single point with band energies (4 atoms, 640 k-points, bands at 485 k-points): 36 s on 4 vCPUs (Intel Xeon).", "r²SCAN single point with density of states (4 atoms, 2,000 k-points): 37 s on 4 vCPUs (Intel Xeon).", "r²SCAN+SOC single point with density of states (4 atoms, 2,000 k-points): 20 s on 16 vCPUs (Intel Xeon).", "Together these used 35 vCPU-minutes."]}}